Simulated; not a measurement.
{"formula": "Sr3Zn3Ga8", "space_group": "C2/m", "property": "relaxed structure and formation energy", "method": {"name": "r²SCAN", "program": "dft", "known_error": "On alloys and other crystals with few anions or none in our tests, it missed measured formation enthalpies by 0.05 eV per atom and volumes by 1.5% on average. Its competing phases and elements may have used any of our builds. Put on one zero, their energies agreed within 0.13 meV per atom in nine of ten, but about one magnetic run in fifty ended in another state."}, "notes": ["A learned potential took the relaxation's first steps, and DFT finished it. No distortion of lower symmetry was looked for, except any that an order of spins or orbitals brings, so the crystal may be unstable against one.", "The hull is built from a list of measured and predicted phases of these elements, in the same method. Most of those were relaxed by a learned potential and then loosely by DFT, which in a few left the potential's cell as it was.", "The states at the Fermi level are averaged over about 0.1 eV.", "A label such as Sr1 counts that element's sites, in the structure's order.", "The formation energy is relative to fcc Sr (ferromagnetic in r²SCAN, unlike the real metal; the moments lower that metal by about 8 meV per Sr atom), hcp Zn and α-Ga.", "Our list of phases has no other structure of this formula, so none was compared."], "values": {"formation_energy_eV_per_atom": -0.358, "energy_above_hull_meV_per_atom": 104, "cohesive_energy_eV_per_atom": 2.68, "band_gap_eV": 0.0, "states_at_fermi_level_per_eV_per_atom": 0.34, "unenhanced_sommerfeld_coefficient_mJ_per_K2_per_mol_of_atoms": 0.8, "density_g_per_cm3": 5.84, "volume_Å3_per_atom": 20.65, "magnetic_order": "none", "dimensions_of_bonding": 3, "is_polar": false, "nearest_neighbours_Å": {"Zn–Ga": 2.61, "Ga–Ga": 2.65, "Sr–Ga": 3.21}, "neighbours": {"Sr1": "12 Ga at 3.28 to 3.69 Å and 4 Zn at 3.33 Å", "Sr2": "10 Ga at 3.21 to 3.45 Å and 4 Zn (2 at 3.24 and 2 at 3.35 Å)", "Zn1": "8 Ga (2 at 2.96, 2 at 2.99 and 4 at 3.01 Å) and 4 Sr at 3.35 Å [cuboctahedron]", "Zn2": "5 Ga (3 at 2.61, 1 at 2.64 and 1 at 2.69 Å) and 4 Sr (2 at 3.24 and 2 at 3.33 Å)", "Ga1": "4 Zn (2 at 2.61, 1 at 2.69 and 1 at 2.96 Å), 2 Ga at 2.92 Å and 4 Sr (2 at 3.21, 1 at 3.34 and 1 at 3.45 Å)", "Ga2": "5 Ga (2 at 2.65, 1 at 2.71 and 2 at 2.98 Å), 1 Zn at 2.99 Å and 4 Sr (2 at 3.21, 1 at 3.37 and 1 at 3.43 Å)", "Ga3": "1 Zn at 2.64 Å, 4 Ga (2 at 2.65, 1 at 2.67 and 1 at 2.71 Å) and 4 Sr (2 at 3.24 and 2 at 3.28 Å)", "Ga4": "3 Zn (1 at 2.61 and 2 at 3.01 Å), 5 Ga (1 at 2.67, 2 at 2.92 and 2 at 2.98 Å) and 4 Sr (1 at 3.22, 1 at 3.26 and 2 at 3.69 Å)"}, "shortest_distances_of_other_pairs_Å": {"Zn–Zn": 3.96}, "lowest_mixture_of_other_formulas": [{"formula": "Sr2ZnGa7", "space_group": "P-4m2", "share_of_atoms": 0.476, "formation_energy_eV_per_atom": -0.468, "structure_is_from": "Alexandria"}, {"formula": "SrZn2Ga2", "space_group": "I4/mmm", "share_of_atoms": 0.417, "formation_energy_eV_per_atom": -0.419, "structure_is_by_analogy": true}, {"formula": "SrGa2", "space_group": "P6/mmm", "share_of_atoms": 0.107, "formation_energy_eV_per_atom": -0.602, "structure_is_from": "the Materials Project"}], "energy_above_that_mixture_meV_per_atom": 104}, "structure": {"cell": {"a": 16.451, "b": 4.425, "c": 9.975, "beta": 127.22}, "sites": [["Sr", "2a", 0, 0, 0], ["Sr", "4i", 0.3079, 0, 0.3085], ["Zn", "2c", 0, 0, 0.5], ["Zn", "4i", 0.3405, 0, 0.7044], ["Ga", "4i", 0.1466, 0, 0.4208], ["Ga", "4i", 0.1503, 0, 0.8761], ["Ga", "4i", 0.3433, 0, 0.9715], ["Ga", "4i", 0.4984, 0, 0.7028]], "relaxed_in": "r²SCAN", "before_relaxation": {"source": "a calculated one from the Alexandria database", "space_group": "C2/m", "cell": {"a": 16.669, "b": 4.482, "c": 10.063, "beta": 127.13}, "sites": [["Sr", "2a", 0, 0, 0], ["Sr", "4i", 0.3078, 0, 0.3084], ["Zn", "2c", 0, 0, 0.5], ["Zn", "4i", 0.3408, 0, 0.7054], ["Ga", "4i", 0.1483, 0, 0.4214], ["Ga", "4i", 0.1504, 0, 0.8761], ["Ga", "4i", 0.3435, 0, 0.9709], ["Ga", "4i", 0.4987, 0, 0.6989]]}}, "notes_on_the_results": {"notes": ["No moments survive from a start with parallel spins."]}, "run_times": {"relaxation_and_ground_state": ["The learned potential PET-MAD, first guess at the structure, which DFT may not use (14 atoms): 16 s on 4 vCPUs (AMD EPYC).", "r²SCAN single point, 2 runs (14 atoms): 28 s (135 k-points, light settings) and 37 s (40 k-points, spin-polarised) on 4 vCPUs (Intel Xeon).", "r²SCAN single point, 2 runs (14 atoms): 7 s (135 k-points, spin-polarised, light settings) and 18 s (324 k-points) on 16 vCPUs.", "r²SCAN relaxation, 2 runs (14 atoms): 8 s (135 k-points, 5 steps) and 47 s (324 k-points, 4 steps) on 16 vCPUs.", "r²SCAN single point with band energies (14 atoms, 160 k-points, bands at 218 k-points): 36 s on 16 vCPUs (Intel Xeon).", "Together these used 36 vCPU-minutes."]}}